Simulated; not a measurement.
{"formula": "LaRhPdIn", "space_group": "P-6m2", "property": "electric field gradients and quadrupole couplings", "method": {"name": "r²SCAN", "program": "our DFT code", "known_error": "In our tests on 74 crystals, 83 quadrupole couplings of various elements lay typically 10% from the measured ones, and within 25% four times in five, though small ones can be far off."}, "notes": ["The gradients are for atoms at rest. Vzz is the tensor's principal value of largest size. A coupling is the size of eQVzz/h, for the isotope's tabulated quadrupole moment Q (Stone, IAEA, INDC(NDS)-0833, 2021). A site's number counts its element's sites in the structure's order.", "Spin–orbit coupling is left out, which can move the gradients at and beside In. In our tests it moved some heavy elements' by next to nothing, and Bi's in Bi₂Se₃ by over half.", "The gradient at Pd is what is left of large parts that cancel. In our repeats of gradients over 0.3 × 10²¹ V/m² that passed our other checks, our DFT code's and VASP's sizes differed by over a quarter at 3 of 36 sites of Pd and 12 of 55 of Pt."], "caution": "Some of these results are doubtful; see the notes after them.", "structure": {"cell": {"a": 4.602, "c": 9.407}, "sites": [["La", "1a", 0, 0, 0], ["La", "1d", "1/3", "2/3", 0.5], ["Rh", "2g", 0, 0, 0.3184], ["Pd", "2h", "1/3", "2/3", 0.1701], ["In", "2i", "2/3", "1/3", 0.2574]], "relaxed_in": "r²SCAN", "starting_structure": "a calculated one from the Open Quantum Materials Database"}, "values": {"sites": {"La1": {"Vzz_1e21_V_per_m2": -8.68, "asymmetry": 0.0, "isotope": "139La", "quadrupole_coupling_size_MHz": 43.2, "highest_NQR_line_MHz": 9.26}, "La2": {"Vzz_1e21_V_per_m2": -8.81, "asymmetry": 0.0, "isotope": "139La", "quadrupole_coupling_size_MHz": 43.9, "highest_NQR_line_MHz": 9.4}, "Rh": {"Vzz_1e21_V_per_m2": 2.38, "asymmetry": 0.0}, "Pd": {"Vzz_1e21_V_per_m2": 2.15, "asymmetry": 0.0, "isotope": "105Pd", "quadrupole_coupling_size_MHz": 34.4, "highest_NQR_line_MHz": 10.3}, "In": {"Vzz_1e21_V_per_m2": 17.2, "asymmetry": 0.0, "Vzz_axis": "along c", "isotope": "115In", "quadrupole_coupling_size_MHz": 321, "highest_NQR_line_MHz": 53.4}}}, "ground_state": {"method": "r²SCAN", "program": "our DFT code", "energy_above_hull_meV_per_atom": 34, "magnetic_order": "none"}, "notes_on_the_results": {"notes": ["By Löwdin's projections, In's p orbital along the axis of Vzz holds 0.61 electrons, and the two across it 0.75 each on average. These counts move charge from anions to cations, so they compare only between sites with like neighbours, and to about 0.03 electron. In our tests an imbalance of under 0.2 electron followed the gradient poorly.", "At La1, La2, Rh and Pd, a coarser mesh of k-points may change the gradient by up to a quarter, or by 0.04 × 10²¹ V/m² where it is small."]}, "run_times": {"this_property": ["Our DFT code, r²SCAN single point with electric field gradients (8 atoms, 2,916 k-points): 19 s on 16 vCPUs (AMD EPYC).", "Our DFT code, r²SCAN single point with electric field gradients (8 atoms, 1,372 k-points): 45 s on 4 vCPUs (Intel Xeon).", "Our DFT code, r²SCAN single point (8 atoms, 726 k-points): 30 s on 4 vCPUs (AMD EPYC).", "Together these used 10 vCPU-minutes."]}}